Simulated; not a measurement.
{"formula": "Bi5Nb3O15", "space_group": "Pnc2", "property": "Seebeck coefficient against doping and temperature", "of": {"carriers": "holes"}, "method": {"name": "Boltzmann equation at a constant relaxation time, on r²SCAN's bands with spin–orbit coupling and without rVV10", "program": "The DFT code and BoltzTraP2 26.3.1", "known_error": "In our only tests with gaps over 1 eV in r²SCAN, on three oxides and TiCoSb, whose gaps reach 2.2 eV, it fell short of all 14 measured coefficients, typically by a third. Our checks add no k-points between the lines that a note describes, so a value can occasionally be off by several times what they show, above all where many bands cross near an edge, as in a supercell."}, "notes": ["Each mass is that of one parabolic band with as many holes and the same conductivity or Seebeck coefficient.", "While one sign of carrier conducts, the coefficient depends on how the relaxation time changes with energy, and not on its length. The second set of values has scattering in proportion to the density of states, which in doped crystals missed measurements by more, nearly always falling short, and sometimes had the wrong sign.", "The highest power factor is sought among the dopings of 10¹⁷ to 10²¹ per cm³ that give the coefficient the carriers' own sign, and leave the Fermi level within 0.5 eV of the gap.", "Doping only moves the Fermi level in the static crystal's bands, which is crude at 10²¹ per cm³. Phonon drag and polarons are left out, and whether the crystal can be so doped or so heated isn't calculated.", "The remaining notes are on the crystal's structure and ground state.", "The gap in r²SCAN+rVV10 is typically 20 to 30% too narrow, by our tests."], "caution": "Some of these results are doubtful; see the notes after them.", "structure": {"cell": {"a": 21.428, "b": 5.459, "c": 5.53}, "sites": [["Bi", "2a", 0, 0, 0], ["Bi", "4c", 0.257, 0.0097, 0.0581], ["Bi", "4c", 0.3765, 0.5206, 0.0155], ["Nb", "2b", 0.5, 0, 0.0751], ["Nb", "4c", 0.1093, 0.0004, 0.5808], ["O", "2a", 0, 0, 0.6177], ["O", "4c", 0.0904, 0.771, 0.8681], ["O", "4c", 0.0885, 0.2445, 0.853], ["O", "4c", 0.1919, 0.0082, 0.5864], ["O", "4c", 0.3063, 0.7496, 0.3251], ["O", "4c", 0.3084, 0.2444, 0.3134], ["O", "4c", 0.4117, 0.5922, 0.6356], ["O", "4c", 0.4804, 0.2458, 0.3635]], "relaxed_in": "r²SCAN+rVV10", "starting_structure": "a calculated one from the Materials Project"}, "values": {"net_doping_per_cm3": [1e+18, 1e+19, 1e+20, 1e+21], "seebeck_coefficient_microvolt_per_K": {"300 K": [666, 469, 282, 136], "600 K": [758, 560, 363, 168], "900 K": [786, 588, 389, 189]}, "seebeck_coefficient_with_scattering_by_density_of_states_microvolt_per_K": {"300 K": [563, 365, 171, 46], "600 K": [689, 491, 296, 128], "900 K": [746, 551, 354, 169]}, "seebeck_coefficient_by_axis_microvolt_per_K": {"a": {"300 K": [661, 462, 257, 18], "600 K": [691, 492, 292, 80], "900 K": [725, 526, 327, 126]}, "b": {"300 K": [677, 480, 293, 136], "600 K": [759, 561, 363, 165], "900 K": [783, 585, 386, 185]}, "c": {"300 K": [654, 457, 272, 137], "600 K": [759, 560, 363, 171], "900 K": [789, 591, 393, 194]}}, "conductivity_over_relaxation_time_1e18_per_ohm_m_s": {"300 K": [0.0055, 0.055, 0.51, 3.6], "600 K": [0.0033, 0.033, 0.33, 2.9], "900 K": [0.0026, 0.026, 0.26, 2.4]}, "conductivity_over_relaxation_time_by_axis_1e18_per_ohm_m_s": {"a": {"300 K": [0.0001, 0.001, 0.01, 0.056], "600 K": [4.3e-05, 0.00043, 0.0041, 0.027], "900 K": [2.5e-05, 0.00025, 0.0024, 0.018]}, "b": {"300 K": [0.0085, 0.084, 0.79, 5.9], "600 K": [0.0053, 0.053, 0.52, 4.6], "900 K": [0.0042, 0.042, 0.41, 3.8]}, "c": {"300 K": [0.008, 0.079, 0.72, 4.8], "600 K": [0.0046, 0.046, 0.45, 4.0], "900 K": [0.0037, 0.037, 0.37, 3.4]}}, "undoped_seebeck_coefficient_microvolt_per_K": {"900 K": -892}, "undoped_seebeck_coefficient_with_scattering_by_density_of_states_microvolt_per_K": {"900 K": -1039}, "undoped_seebeck_coefficient_by_axis_microvolt_per_K": {"a": {"900 K": 1031}, "b": {"900 K": -889}, "c": {"900 K": -895}}, "undoped_conductivity_over_relaxation_time_1e18_per_ohm_m_s": {"900 K": 0.00013}, "undoped_conductivity_over_relaxation_time_by_axis_1e18_per_ohm_m_s": {"a": {"900 K": 1.1e-07}, "b": {"900 K": 0.0002}, "c": {"900 K": 0.00018}}, "undoped_carriers_of_each_sign_per_cm3": {"900 K": 4100000000000000.0}, "fermi_level_below_the_valence_band_top_eV": {"300 K": [-0.14, -0.08, -0.02, 0.06], "600 K": [-0.35, -0.23, -0.11, 0.03], "900 K": [-0.57, -0.39, -0.21, -0.02]}, "conductivity_mass_in_electron_masses": {"300 K": [5.1, 5.1, 5.6, 7.9], "600 K": [8.5, 8.5, 8.6, 9.8], "900 K": [11, 11, 11, 12]}, "seebeck_mass_in_electron_masses": {"300 K": [3.8, 3.8, 4.1, 5.3], "600 K": [3.9, 3.9, 3.9, 3.6], "900 K": [3.2, 3.2, 3.2, 2.9]}, "highest_power_factor_over_relaxation_time_1e10_W_per_m_K2_s": {"300 K": 6.7, "600 K": 8.2, "900 K": 8.6}, "doping_at_that_power_factor_per_cm3": {"300 K": 8e+20, "600 K": 8e+20, "900 K": 1e+21}, "seebeck_coefficient_at_that_power_factor_microvolt_per_K": {"300 K": 148, "600 K": 188, "900 K": 193}, "gap_of_these_bands_eV": 1.81}, "ground_state": {"method": "r²SCAN+rVV10", "program": "dft", "energy_above_hull_meV_per_atom": 14, "magnetic_order": "none"}, "notes_on_the_results": {"notes": ["The holes are so heavy that they may hop rather than move in bands, which the calculation assumes.", "The bands have a gap of 1.81 eV, against a gap of 1.72 eV without spin–orbit coupling.", "The sums count the calculated bands' states within 1.2 eV of the band edges, with BoltzTraP2's limit on the Fermi function's argument (fd._FD_XMAX) set to 60. For the second set, our script finds the mean squared velocity at each energy in bins of 0.005 meV, on up to eight randomly shifted k-meshes.", "BoltzTraP2 interpolated the bands from 486 k-points that symmetry leaves distinct, and misses further points near the edges by about 2 meV. The crystal's lattice planes lie up to 21.4 Å apart, so each k-point near a band edge was put on a line of 16 across the zone, at right angles to those planes. As a check, the sums were repeated with lines of half as many, and with a Fourier series that is smoother from one line to the next, each time with other random shifts. That changes the given tables of Seebeck coefficients and conductivities by 3% or less, with a coefficient's size taken as at least 86 μV/K and at most 500.", "The undoped values hang on the gap, and the coefficient above all on the assumption that electrons and holes have the same relaxation time. At 900 K they hold only for a perfect crystal, since a real one's defects can outnumber so few carriers. At 300 and 600 K so few carriers cross the gap that they aren't given.", "The values without an axis are for grains of all orientations side by side. It can conduct under 5% as well along a as it does at best, so the coefficient there is of little use."]}, "run_times": {"this_property": ["r²SCAN single point (46 atoms, 16 k-points): 37 s on 4 vCPUs (AMD EPYC).", "r²SCAN single point (46 atoms, 64 k-points): 38 s on 16 vCPUs (AMD EPYC).", "r²SCAN single point with band energies, 2 runs (46 atoms, 16 k-points): 26 s (bands at 10 k-points) and 49 s (bands at 50 k-points) on 16 vCPUs (AMD EPYC).", "r²SCAN+SOC single point with band energies, 3 runs (46 atoms, 16 k-points): from 1.9 min (bands at 25 k-points) to 3.4 min (bands at 53 k-points) on 16 vCPUs (AMD EPYC), summing to 7.9 min.", "r²SCAN+SOC single point with band energies, 4 runs (46 atoms, 16 k-points): from 13 min (bands at 100 k-points) to 28 min (bands at 101 k-points) on 16 vCPUs (Intel Xeon), summing to 68 min.", "BoltzTraP2, band interpolation and Boltzmann transport, 3 runs (46 atoms, 42 bands): from 35 s (270 irreducible k-points) to 95 s (486 irreducible k-points) on 4 vCPUs (Intel Xeon), summing to 3.4 min.", "Together these used 21 vCPU-hours."]}}